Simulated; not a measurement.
{"formula": "CmSi2", "space_group": "I4_1/amd", "property": "plasma frequency and Fermi velocity", "method": {"name": "r²SCAN", "program": "The DFT code and BoltzTraP2 26.3.1", "known_error": "In our tests on 28 metals, its plasma frequencies missed the measured ones by 13% in the median and were mostly too high, most of all in the magnets Fe and FeSn, at 1.7 and 2.6 times the measured."}, "notes": ["BoltzTraP2 interpolated the bands from 2018 irreducible k-points. The sums over the Fermi surface are at 300 K, without spin–orbit coupling, averaged over magnetic domains. The plasma frequency is Drude's, unscreened. All electrons are taken to have one mean free path λ, which isn't calculated. Correlations that make electrons heavier are left out.", "In reality an actinide's 5f bands are much changed by spin–orbit coupling and by correlation, which are left out, so these figures are only a rough guide wherever those bands reach the Fermi level.", "These are the figures of the magnetic order that is given, and can change much with that order.", "The remaining notes are on the crystal's structure and ground state.", "A real form can lie above another if it is made at high pressure or temperature. DFT can also misrank two forms, as r²SCAN puts rutile above anatase, and hcp Co above bcc.", "Nearly all the compounds of Cm from which the hull is built are copies of like elements' compounds, so a missing competing phase is likelier than usual.", "r²SCAN can choose the wrong magnetic order in a metal."], "caution": "The crystal's structure or ground state is in some doubt; see the notes after the results.", "values": {"plasma_frequency_eV": 3.91, "rms_fermi_velocity_1e5_m_per_s": 5.14, "resistivity_times_mean_free_path_1e-16_ohm_m2": 17.6, "lowest_plasma_frequency_eV": 3.69, "highest_plasma_frequency_eV": 4.31, "resistivity_times_mean_free_path_along_best_axis_1e-16_ohm_m2": 14.8, "resistivity_times_mean_free_path_along_worst_axis_1e-16_ohm_m2": 19.5}, "structure": {"origin_choice": 2, "cell": {"a": 4.06, "c": 14.115}, "sites": [["Cm", "4a", 0, 0.75, 0.125], ["Si", "8e", 0, 0.25, 0.2917]], "relaxed_in": "r²SCAN", "starting_structure": "a measured one from the Crystallography Open Database"}, "ground_state": {"method": "r²SCAN", "program": "dft", "energy_above_hull_meV_per_atom": 16, "magnetic_order": "antiferromagnetic"}, "notes_on_the_results": {"notes": ["The plasma frequency is 3.69 eV in the ab plane and 4.31 along c, with a root mean square of 3.91. On their own k-mesh, these sums have 0.43 states per eV and atom at the Fermi level.", "The resistivity times λ is 19.5 × 10⁻¹⁶ Ω m² in the ab plane and 14.8 along c, with a harmonic mean of 17.6.", "The remaining notes are on the crystal's structure and ground state.", "Its volume ends 8% larger than in the measured structure from which it began, which is beyond the usual error.", "Another structure of this formula, one built by analogy with a form of GdSi₂, in space group P6/mmm, lies 16 meV per atom below the crystal.", "In its magnetic order, a distortion strains the crystal by up to 1.4% and shifts atoms by up to 0.03 Å, which is averaged out in the structure that is given."]}, "run_times": {"this_property": ["r²SCAN single point with band energies, 11 runs (12 atoms, 432 k-points, spin-polarised): from 47 s (bands at 111 k-points) to 79 s (bands at 504 k-points) on 16 vCPUs (AMD EPYC), summing to 11 min.", "BoltzTraP2, band interpolation and Boltzmann transport, 4 runs (12 atoms): from 3 s (10 bands, 111 irreducible k-points) to 16 s (12 bands, 2,018 irreducible k-points) on 4 vCPUs (AMD EPYC), summing to 29 s.", "Together these used 2.9 vCPU-hours."]}}